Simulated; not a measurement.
{"formula": "LaMoO4Br", "space_group": "Pc", "property": "large polarons", "method": {"name": "r²SCAN, by Fröhlich's model and Feynman's solution of it, from the band masses, the Born charges and the vibrations at Γ", "program": "dft", "known_error": "In our tests on six simple semiconductors and halides, the electrons' coupling lay within 20% of the value that follows from measurements in five (listed by Devreese, arXiv:cond-mat/0004497) and was half of it in CuCl (whose measured phonon we took from memory), and holes, edges of d or f bands and compounds of Pb, Bi or Po weren't tested."}, "notes": ["Spin–orbit coupling is left out. Where an edge is made of the levels of Br, other than s levels, it can change that carrier's mass severalfold, and the other values change with the mass.", "Masses are in electron masses, at the polar phonons' energy from each band edge, and α is the Fröhlich coupling. The model leaves out short-range forces, which can trap a carrier whatever its α.", "The remaining notes are on the crystal's structure and ground state.", "The gap in r²SCAN is typically 20 to 30% too narrow, by our tests."], "values": {"electron_frohlich_coupling": 7.01, "electron_polaron_binding_meV": null, "electron_polaron_mass_m_e": null, "hole_frohlich_coupling": 3.7, "hole_polaron_binding_meV": 166, "hole_polaron_mass_m_e": 4.3, "mean_longitudinal_polar_phonon_meV": 43}, "structure": {"cell": {"a": 9.854, "b": 5.863, "c": 8.11, "beta": 90.06}, "sites": [["La", "2a", 0, 0.0457, 0], ["La", "2a", 0.4366, 0.4533, 0.2489], ["Mo", "2a", 0.5788, 0.0029, 0.0353], ["Mo", "2a", 0.8578, 0.4933, 0.7851], ["O", "2a", 0.4915, 0.2673, 0.52], ["O", "2a", 0.4952, 0.261, 0.9701], ["O", "2a", 0.5677, 0.0612, 0.2484], ["O", "2a", 0.6839, 0.491, 0.7425], ["O", "2a", 0.7527, 0.0147, 0.4951], ["O", "2a", 0.8683, 0.4372, 0.9985], ["O", "2a", 0.9411, 0.2327, 0.2703], ["O", "2a", 0.9456, 0.239, 0.7211], ["Br", "2a", 0.1903, 0.4985, 0.9974], ["Br", "2a", 0.2462, 0.0009, 0.2475]], "relaxed_in": "r²SCAN", "starting_structure": "a calculated one from the Materials Project"}, "ground_state": {"method": "r²SCAN", "program": "dft", "energy_above_hull_meV_per_atom": 0, "magnetic_order": "none"}, "notes_on_the_results": {"notes": ["ε∞ is 4.38 and ε₀ is 14.3, and 1/ε∞ − 1/ε₀, as a mean over directions, is 0.157. The longitudinal polar modes that screen most lie between 21 and 116 meV. One mean stands for them only roughly.", "Electrons, at Γ: the conductivity mass is 4.0, and α uses ⟨√m⟩² = 5.5. Summed over the polar modes, α is 7.01, and with a mean phonon of 42 meV the length √(ħ/2mω) is 4.1 Å. The polaron is bound by 343 meV, and its mass is 170. With the band's anisotropy, the coupling adds to the polaron's mass, to first order, as α = 10.09 would in a round band. By direction and band, the masses run from about 1.7 to 68 or more, so one mass stands for them only roughly. The polaron's binding and mass count as no value, since so strongly coupled a carrier may well trap itself and hop, which a large polaron's model doesn't describe.", "Holes, at Γ: the conductivity mass is 1.1, and α uses ⟨√m⟩² = 1.6. Summed over the polar modes, α is 3.70, and with a mean phonon of 43 meV the length √(ħ/2mω) is 7.6 Å. The polaron is bound by 166 meV, and its mass is 4.3. With the band's anisotropy, the coupling adds to the polaron's mass, to first order, as α = 5.33 would in a round band. By direction and band, the masses run from about 0.51 to 45 or more, so one mass stands for them only roughly.", "Each band within 0.12 eV of an edge is calculated out to 0.4 Å⁻¹ from it, and interpolated smoothly between the calculated directions. The conductivity mass is from the carriers' mean squared speed in those bands, by Boltzmann's weights. Their kT is set to two fifths of the phonons' energy, so that a parabolic band's current would be carried at that energy.", "For the coupling and the range of masses, a band is taken as a parabola in each direction, which understates α and the polaron's mass where it flattens further out. Where it doesn't reach the phonons' energy, the parabola is fitted where it comes nearest to that, and is rough. In the coupling, a split-off band counts by its Boltzmann factor at 300 K, or is left out if it's over 0.04 eV away and flat in some direction. A polaron's mass is the conductivity mass times the factor that Feynman's whole solution gives for the ellipsoid that best fits its band."]}, "run_times": {"this_property": ["r²SCAN DFPT Γ-point phonons, permittivity and Born charges with their ground state (28 atoms, 36 k-points, further k-points of its own for the field's response): 3.2 min on 16 vCPUs (Intel Xeon).", "r²SCAN single point with band energies (28 atoms, 24 k-points, bands at 105 k-points): 86 s on 16 vCPUs (Intel Xeon).", "r²SCAN single point with band energies (28 atoms, 24 k-points, bands at 169 k-points): 2.9 min on 4 vCPUs (Intel Xeon).", "Together these used 85 vCPU-minutes."]}}